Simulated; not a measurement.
{"formula": "NaBa4B3N6", "space_group": "Im-3m", "property": "electronic permittivity and Born charges", "method": {"name": "HSE06 perturbation theory, with the ions held, on the structure from r²SCAN", "program": "dft", "known_error": "In our tests of HSE06 on 19 crystals without moments, the electronic permittivity was typically 2% from the measured one, and at worst 35% too low."}, "notes": ["The indices and the reflectance, at normal incidence, hold well below the gap and above the vibrations, and the polarisability is by Clausius and Mossotti's relation.", "Tensors have x along a and y in the plane of a and b, and a Born tensor is that of the atom at its site's listed position, with a row for each direction of the field.", "The structure's stability wasn't tested in HSE06.", "The remaining notes are on the crystal's structure and ground state.", "The gap in r²SCAN is typically 20 to 30% too narrow, by our tests."], "values": {"electronic_permittivity": 3.89, "refractive_index": 1.97, "principal_refractive_indices": [1.973, 1.973, 1.973], "birefringence": 0.0, "reflectance_below_the_gap": 0.107, "electronic_polarisability_Å3_per_formula_unit": 29.0, "electronic_permittivity_tensor": [[3.89, 0, 0], [0, 3.89, 0], [0, 0, 3.89]], "born_charges_e": [{"site": "Na", "mean": 1.29}, {"site": "Ba", "mean": 2.67, "tensor": [[2.67, -0.08, -0.08], [-0.08, 2.67, -0.08], [-0.08, -0.08, 2.67]]}, {"site": "B", "mean": 0.83, "tensor": [[3.45, 0, 0], [0, -0.48, 0], [0, 0, -0.48]]}, {"site": "N", "mean": -2.41, "tensor": [[-3.22, 0, 0], [0, -2.01, 0], [0, 0, -2.01]]}]}, "structure": {"cell": {"a": 7.913}, "sites": [["Na", "2a", 0, 0, 0], ["Ba", "8c", 0.25, 0.25, 0.25], ["B", "6b", 0, 0.5, 0.5], ["N", "12e", 0.3297, 0, 0]], "relaxed_in": "r²SCAN", "starting_structure": "a measured one from the Crystallography Open Database"}, "ground_state": {"method": "r²SCAN", "program": "dft", "energy_above_hull_meV_per_atom": 0, "magnetic_order": "none"}, "run_times": {"this_property": ["HSE06 single point (14 atoms, 3×3×3 k-mesh): 18 s on 16 vCPUs (Intel Xeon).", "HSE06 DFPT permittivity and Born charges with their ground state (14 atoms, 3×3×3 k-mesh, further k-points of its own for the field's response): 40 s on 16 vCPUs (Intel Xeon).", "Together these used 15 vCPU-minutes."]}}